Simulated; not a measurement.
{"defect": "interstitial H", "place": "5.9 Å into the amorphous SiO₂ from interface 2, β-Ga₂O₃(-201) over amorphous SiO₂", "stack": "amorphous SiO₂ on β-Ga₂O₃(-201)", "series": ["interstitial H in a stack of amorphous SiO₂ on β-Ga₂O₃(-201), by its depth at interface 2, β-Ga₂O₃(-201) over amorphous SiO₂"], "model": "The clean cell has 249 atoms and is 10.6 × 10.6 Å in the plane. It repeats 14 Å of β-Ga₂O₃ and 13 Å of amorphous SiO₂, with no vacuum. The periodic stack has 14 Å of β-Ga₂O₃(-201), at its own lattice, and 13 Å of amorphous SiO₂, with two abrupt interfaces and no hydrogen. The glass was melted and quenched between the crystal's faces, with springs to keep the crystal whole, on the learned potential NEP89, and then annealed on the learned potential PET-MAD, while a restraint kept the layers from polarising along the normal. This one was chosen from 8 that r²SCAN relaxed, by their energies, gaps, built-in fields and odd coordinations. r²SCAN aged it by keeping whichever of 210 local disturbances lowered it, and relaxed its atoms and its period. In r²SCAN its highest filled orbital is a tail state, mostly on one O atom. It is one model of many possible local structures. In HSE06 the clean stack has filled states on O up to 0.4 eV over the crystal's valence edge, which can take a hole from a defect.", "method": "Plane-wave PAW DFT in our DFT code, with waves that fade out about a cutoff of 510 eV and end at 561, the one k-point (¼, ¼, ¼) and 0.01 eV of Gaussian smearing. The meta-GGA r²SCAN and the screened hybrid HSE06 each relaxed all the atoms, at a fixed lattice. The learned potential PET-MAD, which knows no charge, relaxed 74 starts near this site and proposed 24 forms. Rough neutral single points, and then the relaxed states' orbitals, suggested which charges could be stable with the Fermi level between about -0.5 and 5.8 eV on HSE06's scale below. No charge past ±4 was tried, nor past ±2 in a cell that differs from the clean one only by an O atom or an added H. r²SCAN relaxed the likeliest forms, and some that were built by rule, with the charge +1, 0 or −1. In each charge that it held, it also relaxed any new form among the lowest two that another learned potential found from those forms and 32 or more distortions. That search had two rounds, whose starts and forms are counted together, repeats included. The second had more and other distortions, and handed up to twice as many forms to r²SCAN. HSE06 relaxed the lowest of them and further starts, with the charge +1, 0 or −1. Each charge's lowest state was then solved again, in every functional, with a free spin and a search for lower electronic states. A charge counts only if it stays at the defect. Its periodic images are removed by this study's own solution of Komsa and Pasquarello's model, with a Gaussian charge and a fitted dipole between layers of calculated permittivity, lined up at the far atoms. As a check, HSE06 relaxed each state again in a cell of twice the area, without that search. A layer's band edges are calculated apart, in the same functional on a k-mesh, and lined up by the potential at its inner atoms. They are the bulk material's, and lack a thin layer's confinement, though a monolayer's are those of the lone sheet. A crystal's have r²SCAN's shift from spin–orbit coupling, which nothing else has, and a glass's lie in the tails of its bands. No energy has vibrations or temperature.", "known_errors": "Against 10 measured levels of dangling bonds at Si and SiC under SiO₂, HSE06 was 0.58 eV off on average (28% of the gap). That failed our check, as it did no better between like cases than predicting no change. On Si its +1/0 levels were on average 0.31 eV too low (28%), and its 0/−1 levels 0.13 eV too high (12%). On SiC those of a C adatom over a second-layer C, which may not be the measured centre, were 2.01 eV too high (62%). Against 46 measured levels of main-group defects in bulk crystals, placed in the middle of such stacks' channels, HSE06 gave a value for 43, and was 0.13 eV off on average (7% of the gap). That missed our marks, but beat predicting no change between like cases. Against 24 measured levels of transition metals placed likewise, HSE06 was 0.18 eV off on average (13% of the gap). That passed our check. Against 9 measured levels in insulators, which are less surely assigned, HSE06 gave a value for 7, and was 0.54 eV off on average (8% of the insulator's calculated gap), mostly too low. That missed our marks, but beat predicting no change between like cases. Against 36 measured valence offsets at insulators, HSE06 was 0.73 eV off on average (36% of their size), mostly too low. That missed our marks, but beat predicting no change between like cases. HSE06's isotropic hyperfine couplings were a median of 22% from 9 measured ones. That missed our marks, but beat predicting no change between like cases. This stack's HSE06 barrier for holes from β-Ga₂O₃ into amorphous SiO₂, as a mean over its interfaces, is 0.39 eV (39%) under the median of 3 laboratories' measurements, which span 0.8 eV. A 4×4 k-mesh moved r²SCAN's formation energies of seven defects by up to 0.03 eV (about 1%) in a stack on Si that is 12 Å wide, and a Si vacancy's by 0.18 eV (about 5%) in one of 11 Å. The search for forms had one round unless the method says two, and it can miss a lower one, above all in a glass. After one round, a harder search put some charge over 0.1 eV lower in r²SCAN in 18 of 70 random defects, by 0.55 eV on average (19% of those formation energies) and up to 1.3. After two, a third round did so in 8 of 50 others, by 0.47 eV on average (23% of those formation energies) and up to 1.0. A state with fewer than two unpaired electrons had our DFT code's light search for lower electronic states, and its standard one lowered none of 180 such states. In 139 defects, VASP's r²SCAN levels on the same structures differed by 0.02 eV on average (0.8% of the first layer's HSE06 gap).", "notes": ["In HSE06 these atoms have left their sites in the clean stack, by up to 2.0 Å: in charge −1, O210. The energies and levels of such a charge include that rearrangement.", "A cell of twice the area moves HSE06's energy of charge −1 by +0.28 eV, so the values aren't converged to better than that.", "The defect may have further levels in its own layer's wider gap, since a charge whose orbital lies in the bands of β-Ga₂O₃ can't be kept on it here.", "In charge +1 it lies 4.5 Å into the amorphous SiO₂ from interface 2, β-Ga₂O₃(-201) over amorphous SiO₂.", "At a level outside the gap of β-Ga₂O₃, one of the two charges would in time give its carrier to those bands. It stays at the defect here, since this thin cell's gap is wider or its own atoms hold it."], "conventions": "Edges, levels and orbitals count from each functional's own valence edge of β-Ga₂O₃, where that layer comes nearest to the defect. A formation energy has the Fermi level there, and exchanges atoms with H₂ molecules. Atoms keep their numbers in the clean stack. The near atoms' places count from the defect's centre, with z across the layers. Each is at its periodic image nearest that, so a bond may cross the cell's edge. An IAO charge is an atom's charge in our DFT code's intrinsic atomic orbitals. A distortion includes any shift of whole layers against each other, which so small a cell can exaggerate.", "band_edges_eV": {"HSE06": {"β-Ga₂O₃": {"valence": 0.0, "conduction": 4.19}, "amorphous SiO₂": {"valence": -0.54, "conduction": 6.93}}, "HISS": {"β-Ga₂O₃": {"valence": 0.0, "conduction": 5.35}, "amorphous SiO₂": {"valence": -0.56, "conduction": 7.98}}, "TASK": {"β-Ga₂O₃": {"valence": 0.0, "conduction": 4.22}, "amorphous SiO₂": {"valence": -0.61, "conduction": 7.89}}, "r²SCAN": {"β-Ga₂O₃": {"valence": 0.0, "conduction": 3.02}, "amorphous SiO₂": {"valence": -0.53, "conduction": 5.83}}, "G₀W₀ from HSE06, in the bulk crystal, on HSE06's scale, with no like correction to the defect's levels": {"known_error": "G₀W₀'s edges aren't shown to be better than the hybrids'. It has no vertex terms or vibrations, its gap of Si is 1.41 eV, or 26% over the 1.12 measured at room temperature, and a start from r²SCAN made seven crystals' gaps 6 to 15% narrower.", "β-Ga₂O₃": {"valence": -1.09, "conduction": 4.38}}}, "lowest held charges as the Fermi level rises through the gap of β-Ga₂O₃": {"HSE06": ["+1", "−1"], "HISS": ["+1", "−1"], "TASK": ["+1", "−1"], "r²SCAN": ["+1", "−1"]}, "charge_transition_levels": [{"charges": "+1/0", "eV": {"HSE06": 5.11, "HISS": 5.74, "TASK": 4.14, "r²SCAN": 4.13}, "against β-Ga₂O₃": {"over the conduction edge": ["HSE06", "HISS", "r²SCAN"], "in the gap": ["TASK"]}, "in_HSE06": {"both_charges_can_be_the_lowest": false, "mass_weighted_distortion_angstrom_root_u": 4.4, "note": "The two charges differ in their bonds, so the distortion and any relaxation energy include that rebonding, which may have a barrier.", "from the edges of β-Ga₂O₃, eV": {"over_valence": 5.11, "under_conduction": -0.92}, "from the edges of amorphous SiO₂, eV": {"over_valence": 5.65, "under_conduction": 1.83}, "eV in a cell of twice the area": 5.08}}, {"charges": "+1/−1", "eV": {"HSE06": 3.42, "HISS": 4.03, "TASK": 2.63, "r²SCAN": 2.48}, "against β-Ga₂O₃": {"in the gap": ["HSE06", "HISS", "TASK", "r²SCAN"]}, "in_HSE06": {"both_charges_can_be_the_lowest": true, "mass_weighted_distortion_angstrom_root_u": 19.7, "note": "The two charges differ in their bonds, so the distortion and any relaxation energy include that rebonding, which may have a barrier.", "from the edges of β-Ga₂O₃, eV": {"over_valence": 3.42, "under_conduction": 0.77}, "from the edges of amorphous SiO₂, eV": {"over_valence": 3.96, "under_conduction": 3.51}, "eV in a cell of twice the area": 3.55}}, {"charges": "0/−1", "eV": {"HSE06": 1.73, "HISS": 2.33, "TASK": 1.12, "r²SCAN": 0.83}, "against β-Ga₂O₃": {"in the gap": ["HSE06", "HISS", "TASK", "r²SCAN"]}, "in_HSE06": {"both_charges_can_be_the_lowest": false, "mass_weighted_distortion_angstrom_root_u": 19.3, "note": "The two charges differ in their bonds, so the distortion and any relaxation energy include that rebonding, which may have a barrier.", "from the edges of β-Ga₂O₃, eV": {"over_valence": 1.73, "under_conduction": 2.46}, "from the edges of amorphous SiO₂, eV": {"over_valence": 2.27, "under_conduction": 5.2}, "eV in a cell of twice the area": 2.01}}], "U = E(q+1) + E(q−1) − 2E(q), in eV, by q": {"0": {"HSE06": -3.38, "HISS": -3.41, "TASK": -3.02, "r²SCAN": -3.31}}, "charge_states": [{"charge": "+1", "formation_energy_eV": {"HSE06": -2.8, "HISS": -3.44, "r²SCAN": -1.89}, "in_HSE06": {"net_spin_moment_mu_B": 0, "atoms": [{"atom": "H250", "bonds_angstrom": {"O230": 1.034}, "iao_charge": 0.4}], "new_bonds_angstrom": {"O230–H250": 1.03}, "largest_move_of_a_host_atom_angstrom": {"within 5 Å": 0.23, "beyond": 0.07}, "included_correction_for_periodic_images_eV": 0.14, "near_atoms_angstrom": {"O194": [-1.63, -1.52, 1.7], "O240": [2.95, 0.16, 0.11], "O233": [1.78, 1.22, -2.13], "O212": [-0.3, 3.04, 0.11], "O190": [-0.83, 1.8, -2.38], "O241": [-1.85, -2.51, -0.89], "O232": [0.32, -2.26, -2.38], "Si170": [2.85, 1.4, -0.94], "Si157": [-1.75, -2.8, 0.71], "O210": [-2.82, 1.88, 0.51], "O188": [-0.61, 0.38, 3.38], "O231": [2.3, 2.6, 0.06], "Si160": [-0.94, -1.21, 3.17], "Si169": [0.56, 1.46, -3.2], "Si167": [-1.69, 3.0, 0.95], "O223": [0.57, -1.76, 3.06], "H250": [2.7, 2.21, 1.4], "O230": [3.07, 1.68, 2.2]}}, "change of HSE06's formation energy in a cell of twice the area, eV": 0.02, "higher_forms_without_the_electronic_search": {"r²SCAN": [{"eV_higher": 0.13, "net_spin_moment_mu_B": 0, "new_bonds_angstrom": {"O190–H250": 1.02}}, {"eV_higher": 0.16, "net_spin_moment_mu_B": 0, "new_bonds_angstrom": {"O194–H250": 0.99}}]}}, {"charge": "0", "formation_energy_eV": {"HSE06": 2.31, "HISS": 2.29, "r²SCAN": 2.25}, "in_HSE06": {"net_spin_moment_mu_B": 1, "atoms": [{"atom": "H250", "bonds_angstrom": {}, "iao_charge": 0.01}], "largest_move_of_a_host_atom_angstrom": {"within 5 Å": 0.03, "beyond": 0.03}, "hirshfeld_spins": {"H250": 0.84}, "hyperfine_couplings_MHz": [{"atom": "H250", "isotope": "H-1", "isotropic": 1457.8, "principal_values": [1457.3, 1457.6, 1458.6]}, {"atom": "O194", "isotope": "O-17", "isotropic": -6.7, "principal_values": [-10.7, -4.7, -4.6]}, {"atom": "O240", "isotope": "O-17", "isotropic": -5.3, "principal_values": [-8.1, -4.0, -3.9]}, {"atom": "Si157", "isotope": "Si-29", "isotropic": 0.5, "principal_values": [-0.3, 0.8, 0.9]}], "localised_orbitals": [{"eV": 0.01, "spin": "up", "filling": 1.0, "share_on_the_near_atoms": 0.56, "largest_shares": {"H250": 0.46}}, {"eV": 6.68, "spin": "down", "filling": 0.0, "share_on_the_near_atoms": 0.65, "largest_shares": {"H250": 0.45}}], "included_correction_for_periodic_images_eV": 0.0, "near_atoms_angstrom": {"H250": [0.0, 0.0, 0.0], "O194": [-1.65, -1.54, 1.71], "O240": [2.95, 0.17, 0.08], "O190": [-0.79, 1.75, -2.39], "O212": [-0.33, 3.07, 0.08], "O233": [1.84, 1.15, -2.2], "O241": [-1.86, -2.51, -0.89], "O232": [0.31, -2.26, -2.39], "Si170": [2.85, 1.41, -0.96], "Si157": [-1.77, -2.81, 0.71], "O210": [-2.83, 1.88, 0.51], "O188": [-0.64, 0.37, 3.41], "O231": [2.28, 2.65, -0.11], "Si160": [-0.94, -1.22, 3.16], "O223": [0.58, -1.75, 3.03], "Si169": [0.59, 1.41, -3.22], "Si167": [-1.69, 3.0, 0.95]}}, "change of HSE06's formation energy in a cell of twice the area, eV": 0.0}, {"charge": "−1", "formation_energy_eV": {"HSE06": 4.04, "HISS": 4.62, "r²SCAN": 3.07}, "in_HSE06": {"net_spin_moment_mu_B": 0, "atoms": [{"atom": "H250", "bonds_angstrom": {"Si167": 1.458}, "iao_charge": -0.18}, {"atom": "Ga56", "bonds_angstrom": {"O135": 1.796, "O144": 1.823, "O142": 1.839, "O245": 1.957}, "bond_angles_degrees": [94.9, 104.0, 111.0, 111.8, 112.3, 120.4], "iao_charge": 1.15, "iao_charge_in_the_clean_stack": 1.15}, {"atom": "O102", "bonds_angstrom": {"Ga41": 1.865, "Ga46": 1.936, "Ga47": 1.979}, "bond_angles_degrees": [107.7, 123.4, 126.9], "iao_charge": -0.76, "iao_charge_in_the_clean_stack": -0.74}, {"atom": "Si167", "bonds_angstrom": {"H250": 1.458, "O204": 1.601, "O212": 1.604, "O239": 1.617}, "bond_angles_degrees": [104.3, 108.6, 109.5, 110.1, 111.7, 112.6], "iao_charge": 1.59, "iao_charge_in_the_clean_stack": 1.84}, {"atom": "O210", "bonds_angstrom": {"Si161": 1.592, "Si175": 1.62}, "bond_angles_degrees": [141.5], "iao_charge": -0.93, "iao_charge_in_the_clean_stack": -0.91}, {"atom": "Si175", "bonds_angstrom": {"O213": 1.597, "O202": 1.609, "O221": 1.616, "O210": 1.62}, "bond_angles_degrees": [102.5, 105.5, 108.4, 108.4, 109.5, 121.8], "iao_charge": 1.86, "iao_charge_in_the_clean_stack": 1.84}, {"atom": "O225", "bonds_angstrom": {"Si180": 1.523}, "iao_charge": -1.03, "iao_charge_in_the_clean_stack": -0.93}], "new_bonds_angstrom": {"Ga56–O245": 1.96, "Si167–H250": 1.46, "Si175–O210": 1.62}, "broken_bonds_angstrom": {"Ga56–O102": 2.88, "Si167–O210": 3.82, "Si175–O225": 3.13}, "largest_move_of_a_host_atom_angstrom": {"within 5 Å": 1.98, "beyond": 0.89}, "included_correction_for_periodic_images_eV": -0.01, "near_atoms_angstrom": {"H250": [-1.94, 1.86, 0.1], "O240": [2.87, 0.18, 0.25], "O194": [-1.7, -1.77, 1.71], "O212": [0.24, 3.04, 0.33], "O190": [-0.55, 1.84, -2.4], "O233": [2.02, 1.16, -2.1], "O241": [-1.72, -2.6, -0.92], "Si167": [-1.25, 2.87, 0.89], "O232": [0.52, -2.27, -2.3], "O188": [-0.74, 0.1, 3.38], "Si157": [-1.67, -2.99, 0.66], "Si170": [3.11, 1.33, -0.9], "Si169": [0.84, 1.41, -3.18], "O239": [-1.25, 2.46, 2.46], "Si160": [-1.21, -1.46, 3.25], "O202": [-3.2, 1.03, -1.94], "O231": [2.81, 2.73, -0.17], "O210": [-4.07, 0.36, 0.33], "O223": [0.15, -2.29, 3.45], "Si175": [-4.54, 0.5, -1.22], "O204": [-2.0, 4.29, 0.86], "Si161": [-4.45, 0.85, 1.79], "O221": [4.69, 1.37, -1.19], "O213": [-4.89, -0.96, -1.77], "O225": [4.48, 1.4, -3.77], "Si180": [4.96, 2.05, -5.07], "O245": [3.58, 2.88, -5.85], "O144": [1.72, 2.92, -7.92], "Ga56": [3.45, 3.46, -7.72], "O135": [4.59, 2.37, -8.59], "Ga47": [0.69, 4.02, -9.29], "O142": [3.9, 5.23, -7.9], "Ga46": [2.62, -4.34, -9.28], "O102": [2.39, 4.6, -10.14], "Ga41": [3.51, 3.56, -11.21]}}, "change of HSE06's formation energy in a cell of twice the area, eV": 0.28, "higher_forms_without_the_electronic_search": {"r²SCAN": [{"eV_higher": 0.57, "net_spin_moment_mu_B": 0, "new_bonds_angstrom": {"Ga2–O188": 1.81, "Si160–H250": 1.45}, "broken_bonds_angstrom": {"Ga2–O105": 3.08, "Si160–O188": 2.71}}, {"eV_higher": 1.85, "net_spin_moment_mu_B": 0, "new_bonds_angstrom": {"Si167–H250": 1.47}}, {"eV_higher": 2.19, "net_spin_moment_mu_B": 0, "new_bonds_angstrom": {"Si154–H250": 1.49}}, {"eV_higher": 2.42, "net_spin_moment_mu_B": 0, "new_bonds_angstrom": {"Si170–H250": 1.52}}, {"eV_higher": 2.82, "net_spin_moment_mu_B": 0, "new_bonds_angstrom": {"Si170–H250": 1.73, "Si178–H250": 1.6}}]}}], "agreement_of_the_functionals": {"formation_energies_of_one_sign": "3 of 3"}, "run_times": ["r²SCAN relaxation in our DFT code (249 atoms): 51 s on 16 vCPUs (AMD EPYC).", "search of the defect's forms with the learned potential PET-MAD, 2 runs (250 atoms): 538 to 738 s each on 16 vCPUs (AMD EPYC).", "r²SCAN single point with a search for lower states in our DFT code (249 atoms): 101 s on 16 vCPUs (AMD EPYC).", "r²SCAN rough single points on the proposed forms in our DFT code, 4 runs (250 atoms): 90 to 196 s each on 16 vCPUs (AMD EPYC, AMD EPYC 9755, Intel Xeon Platinum 8488C).", "r²SCAN relaxation in our DFT code, 22 runs (249 to 250 atoms): 12 to 31 s each on one H100.", "relaxations with a learned potential, and not DFT, 6 runs (250 atoms): 4 to 15 s each on one shared H100.", "r²SCAN single point with a search for lower states in our DFT code, 3 runs (250 atoms): 12 to 14 s each on one H100.", "HSE06 relaxation in our DFT code (249 atoms): 293 s on 16 vCPUs (AMD EPYC).", "HSE06 single point with a search for lower states in our DFT code (249 atoms): 37 s on one H200.", "HSE06 relaxation in our DFT code, 6 runs (250 to 499 atoms): 16 to 51 s each on one H100.", "HSE06 single point with a search for lower states in our DFT code, 3 runs (250 atoms): 36 to 41 s each on one H100.", "HISS single point with a search for lower states in our DFT code, 4 runs (249 to 250 atoms): 51 to 61 s each on one H100.", "TASK single point with a search for lower states in our DFT code, 3 runs (250 atoms): 12 to 14 s each on one H100.", "TASK single point with a search for lower states in our DFT code (249 atoms): 143 s on 16 vCPUs (AMD EPYC).", "HSE06 relaxation in our DFT code (498 atoms): 26 s on one H200."]}